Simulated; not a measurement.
{"formula": "Ti2Fe2CoPtAl2", "space_group": "P-4m2", "property": "relaxed structure and formation energy", "method": {"name": "r²SCAN", "program": "dft", "known_error": "On magnetic metals in our tests, it missed measured formation enthalpies by 0.08 eV per atom and volumes by 2% on average. Its competing phases and elements may have used any of our builds. Put on one zero, their energies agreed within 0.13 meV per atom in nine of ten, but about one magnetic run in fifty ended in another state."}, "notes": ["A learned potential took the relaxation's first steps, and DFT finished it. No distortion of lower symmetry was looked for, except any that an order of spins or orbitals brings, so the crystal may be unstable against one.", "The values with spin–orbit coupling rest on a further run, with no atom moved and the spins started along c. All the others leave it out.", "The hull is built from a list of measured and predicted phases of these elements, in the same method. Most of those were relaxed by a learned potential and then loosely by DFT, which in a few left the potential's cell as it was.", "In our tests the cohesive energies of 22 transition metals missed by 0.4 eV per atom on average, and a compound carries its elements' errors in proportion.", "The states at the Fermi level are averaged over about 0.1 eV.", "A label such as Fe1 counts that element's sites, in the structure's order.", "Our list of phases has no other structure of this formula, so none was compared.", "r²SCAN puts the magnetic metals Cr, Fe and Co too low in energy beside many of their compounds, so one that has been made can seem unstable, most of all where that element is among its competing phases. In our tests, the formation energies of CoSb, Co₂P, Zr₂Co, HfCo₂, FeGe, FeSi and Cr₃Si lay about 0.1 to 0.2 eV per atom above measured ones, but those of Pt's alloys with Cr or Fe (CrPt₃, FePt, FePt₃ and Fe₃Pt) lay about as far below.", "r²SCAN can give a metal moments that are too large, or that the real one lacks, and can choose the wrong order."], "caution": "Some of these results are doubtful; see the notes after them.", "values": {"formation_energy_eV_per_atom": -0.601, "energy_above_hull_meV_per_atom": 9, "cohesive_energy_eV_per_atom": 5.14, "band_gap_eV": 0.0, "states_at_fermi_level_per_eV_per_atom": 0.33, "unenhanced_sommerfeld_coefficient_mJ_per_K2_per_mol_of_atoms": 0.79, "density_g_per_cm3": 8.21, "volume_Å3_per_atom": 13.02, "magnetic_order": "antiferromagnetic", "kind_of_order_is_decided_in_this_method": true, "net_moment_μB_per_formula_unit": 0.0, "formation_energy_with_spin_orbit_eV_per_atom": -0.6, "band_gap_with_spin_orbit_eV": 0.0, "states_at_fermi_level_with_spin_orbit_per_eV_per_atom": 0.34, "dimensions_of_bonding": 3, "is_polar": false, "nearest_neighbours_Å": {"Ti–Co": 2.52, "Ti–Fe": 2.52, "Fe–Al": 2.54, "Pt–Al": 2.6}, "neighbours": {"Ti": "4 Fe (2 at 2.52 and 2 at 2.61 Å), 2 Co at 2.52 Å, 2 Pt at 2.61 Å and 5 Al (1 at 2.86 and 4 at 2.95 Å)", "Fe1": "4 Ti at 2.52 Å, 4 Al at 2.54 Å, 4 Co at 2.95 Å and 2 Pt at 2.99 Å", "Fe2": "4 Al at 2.60 Å, 4 Ti at 2.61 Å, 4 Pt at 2.95 Å and 2 Co at 2.99 Å", "Co": "4 Ti at 2.52 Å, 4 Al at 2.54 Å and 6 Fe (4 at 2.95 and 2 at 2.99 Å)", "Pt": "4 Al at 2.60 Å, 4 Ti at 2.61 Å and 6 Fe (4 at 2.95 and 2 at 2.99 Å)", "Al": "4 Fe (2 at 2.54 and 2 at 2.60 Å), 2 Co at 2.54 Å, 2 Pt at 2.60 Å and 5 Ti (1 at 2.86 and 4 at 2.95 Å)"}, "lowest_mixture_of_other_formulas": [{"formula": "TiPtAl", "space_group": "P-62c", "share_of_atoms": 0.375, "formation_energy_eV_per_atom": -0.994, "structure_is_by_analogy": true}, {"formula": "TiFeCoAl", "space_group": "F-43m", "share_of_atoms": 0.3, "formation_energy_eV_per_atom": -0.467, "structure_is_from": "the Materials Project"}, {"formula": "Fe5Al", "space_group": "C2/m", "share_of_atoms": 0.15, "formation_energy_eV_per_atom": -0.138, "structure_is_by_analogy": true}, {"formula": "Co2TiAl", "space_group": "Fm-3m", "share_of_atoms": 0.1, "formation_energy_eV_per_atom": -0.604, "structure_is_from": "the Materials Project"}, {"formula": "TiFe2", "space_group": "Fd-3m", "share_of_atoms": 0.075, "formation_energy_eV_per_atom": -0.218, "structure_is_by_analogy": true}], "energy_above_that_mixture_meV_per_atom": 9}, "structure": {"cell": {"a": 4.172, "c": 5.987}, "sites": [["Ti", "2g", 0, 0.5, 0.2366], ["Fe", "1a", 0, 0, 0], ["Fe", "1c", 0.5, 0.5, 0.5], ["Co", "1b", 0.5, 0.5, 0], ["Pt", "1d", 0, 0, 0.5], ["Al", "2g", 0, 0.5, 0.7585]], "relaxed_in": "r²SCAN", "before_relaxation": {"source": "a calculated one from the Open Quantum Materials Database", "space_group": "P-4m2", "cell": {"a": 4.199, "c": 5.92}, "sites": [["Ti", "2g", 0, 0.5, 0.235], ["Fe", "1a", 0, 0, 0], ["Fe", "1c", 0.5, 0.5, 0.5], ["Co", "1b", 0.5, 0.5, 0], ["Pt", "1d", 0, 0, 0.5], ["Al", "2g", 0, 0.5, 0.7583]]}}, "notes_on_the_results": {"notes": ["The formation energy is relative to ω-Ti (lower in r²SCAN than its usual form), ferromagnetic bcc Fe, ferromagnetic fcc Co (lower in r²SCAN than its usual form), fcc Pt and fcc Al.", "The TiFe₂ in the mixture lies 7 meV per atom below a measured form, which is in space group P6_3/mmc (COD 1539904).", "In its magnetic order, a distortion strains the crystal by up to 0.9%, which is averaged out in the structure that is given."]}, "run_times": {"relaxation_and_ground_state": ["The learned potential PET-OMat, first guess at the structure, which DFT may not use (8 atoms): 8 s on 4 vCPUs (AMD EPYC).", "r²SCAN single point, 4 runs (8 atoms, spin-polarised): from 49 s (392 k-points, light settings) to 2.1 min (96 k-points) on 4 vCPUs (AMD EPYC), summing to 4.7 min.", "r²SCAN single point (16 atoms, 200 k-points, spin-polarised, light settings): 44 s on 16 vCPUs (AMD EPYC).", "r²SCAN relaxation, 8 runs (spin-polarised): from 17 s (8 atoms, 392 k-points, 6 steps) to 87 s (16 atoms, 432 k-points, 5 steps) on 16 vCPUs (AMD EPYC), summing to 5.6 min.", "r²SCAN single point, 11 runs (8 atoms): from 13 s (490 k-points, light settings) to 58 s (864 k-points, spin-polarised) on 4 vCPUs (AMD EPYC), summing to 5.0 min.", "r²SCAN single point, 12 runs (16 atoms, spin-polarised): from 17 s (250 k-points, light settings) to 58 s (432 k-points) on 16 vCPUs (AMD EPYC), summing to 6.5 min.", "r²SCAN single point with band energies (16 atoms, 432 k-points, bands at 205 k-points, spin-polarised): 98 s on 16 vCPUs (AMD EPYC).", "r²SCAN single point with density of states (16 atoms, 5×5×5 k-mesh, 10×10×10 k-mesh for the density of states, spin-polarised): 47 s on 16 vCPUs (AMD EPYC).", "r²SCAN+SOC single point with density of states (16 atoms, 5×5×5 k-mesh, 10×10×10 k-mesh for the density of states): 1.7 min on 16 vCPUs (AMD EPYC).", "Together these used 5.2 vCPU-hours."]}}